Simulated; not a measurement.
{"material": "amorphous SiO₂/largely crystalline HfO₂ with an oxide layer of 75% Sr and 25% Ho", "family": "dipole layers between amorphous silica and largely crystalline hafnia", "design": {"dopant": "Sr", "codopant": "Ho", "share": 25}, "added_cations_1e14_per_cm2": {"Ho": 1.81, "Sr": 5.44}, "method": "Learned potentials made this structure. NEP89 quenched the two films, and PET-MAD relaxed them, and then, with every mass set to 25 u, melted the middle of the stack at 5000 K, held it at 3200 K for 4.5 ps, cooled it to 1400 K in 9 ps and then to 100 K, and relaxed it. r²SCAN in our DFT code at 500 eV (PAW, Γ point, dipole correction) then relaxed it for up to 12 steps, towards 0.12 eV/Å. Atoms tagged 0 stayed where the potentials put them, and those tagged 2 moved as one body. The undoped stacks' and crystalline oxides' values were calculated beforehand in our DFT code, with the same PAW files. A threshold shift is the vacuum step of a blank, which is the same stack with a layer of HfO₂, less this stack's. The learned potential is poor for open 4f shells, so it melted Y in place of Ho, and only the DFT relaxation tells the two apart. There Ho is trivalent, with its 4f electrons held in the core, so their levels are left out of the gap.", "check_against_measurements": "This method missed its check: for six elements, differences between mean shifts were 0.32 V off, where 0.25 was allowed and predicting no change gives 0.44. That supports a large change's direction, and not its size. The other quantities are unchecked. No measured shift was compared for Ho. Measured with Sr alone, in other stacks: the most negative of five caps of unknown dose (Kirsch et al., Applied Physics Letters, 2008), whose shifts were 0.25 to 0.6 V in size (Sivasubramani et al., VLSI Symposium 2007).", "limits": "There is no silicon channel, gate metal or fixed charge, and the layer was put at the interface by hand. The potentials have no explicit long-range electrostatics. PET-MAD's energies favour large dipoles more than r²SCAN's do, so it probably exaggerates differences between layers. The slab's free faces can set its gap. The melt's height is fixed by an assumed volume for each oxide, which the added thickness mostly repeats.", "note": "This is one small glass. Its step scatters from glass to glass by 0.6 to 1.2 V, depending on the layer, so only the mean of many is a prediction. A state's shares are as our DFT code divides it among the atoms, and another division would give other shares.", "caution": "Some of these results are doubtful; see the notes after them.", "zero_of_the_shifts": "The blank only adds HfO₂ to HfO₂, which should shift nothing, yet its vacuum step lies 0.26 ± 0.05 V from that of the stack with no layer, for an unknown cause. So the zero of these shifts is unsure by about that much, and those from the blank were mostly more negative than the measured ones.", "threshold_shift_of_all_cells_V": {"mean": -0.954, "standard_error": 0.081, "cells": 128, "mean_from_the_stack_with_no_layer": -0.689}, "r2SCAN": {"vacuum_step_hafnia_less_silica_eV": 0.087, "slab_gap_eV": 3.71, "highest_filled_state_shares": {"Si": 0.0, "O": 0.95, "Hf": 0.05, "Sr": 0.0, "Ho": 0.0}, "lowest_empty_state_shares": {"Si": 0.27, "O": 0.67, "Hf": 0.01, "Sr": 0.04, "Ho": 0.01}, "threshold_shift_V": -1.615, "largest_force_left_eV_per_angstrom": 0.077, "dopants": {"Ho": {"effective_coordination_number": 5.15, "oxygen_bond_angstrom": 2.217, "share_of_its_oxygens_on_Si": 0.73, "share_of_its_oxygens_on_Hf": 0.36}, "Sr": {"effective_coordination_number": 5.37, "oxygen_bond_angstrom": 2.54, "share_of_its_oxygens_on_Si": 0.59, "share_of_its_oxygens_on_Hf": 0.5}}, "Si_O_Si_bridges": 38, "oxygens_on_one_Si": 19, "O_O_bonds": 0}, "structure_from_the_learned_potentials": {"cell_angstrom": [10.5, 10.5, 29.0], "elements": "Si O O O O O O O O O Si O Si O O Si Si Si O O O O Si O O O O O Si O O Si O O O Si Si O O O O O O O O Si O Si O O Si Si Si O Si Si Si Si O O Si O O Si O O O Si O O Si O O O Hf Hf Hf O O Hf Hf O O O O Hf O O O Hf O O Hf O O O Hf O O Hf Hf Hf O Hf O O O O Hf O Hf O O O Hf Hf O O O O Hf O Hf O Hf O O O O Hf O O O O O O O Hf O O O O Hf Hf O Sr O O Ho Ho O O O Sr O Sr Sr O Sr O Sr", "tags": "10111111100010110000100100100100111111000100100010111111100011001100011121121111111122221112121212122121122122222111212221212212122211211121122211111111111111111", "positions_angstrom": [[5.02, 6.328, 12.447], [1.604, 3.578, 8.642], [9.034, 1.701, 9.587], [2.299, 4.369, 13.228], [7.23, 9.281, 15.095], [8.071, 9.798, 9.99], [3.862, 3.744, 10.8], [4.421, 6.342, 10.802], [5.567, 8.911, 10.777], [5.848, 6.997, 9.005], [1.526, 3.075, 7.109], [8.261, 9.441, 5.377], [9.147, 2.688, 10.939], [1.726, 1.472, 7.043], [10.412, 5.634, 9.003], [10.033, 6.857, 10.02], [8.939, 3.014, 6.024], [4.393, 4.19, 7.051], [9.164, 0.213, 7.501], [5.529, 4.785, 5.992], [8.529, 4.203, 14.186], [5.599, 0.946, 6.206], [9.341, 0.075, 5.883], [10.165, 6.414, 11.554], [7.541, 5.536, 7.562], [2.897, 3.779, 6.445], [4.82, 4.782, 12.913], [0.413, 10.182, 5.621], [8.28, 0.438, 8.821], [3.556, 8.253, 18.329], [4.138, 5.215, 8.283], [7.196, 8.347, 6.01], [9.282, 1.692, 12.179], [7.839, 9.28, 12.485], [2.081, 10.203, 10.378], [9.61, 3.984, 15.347], [1.883, 9.004, 9.358], [4.088, 7.504, 13.084], [1.435, 9.415, 7.861], [3.192, 10.084, 5.973], [8.231, 4.339, 5.32], [6.296, 0.747, 11.518], [5.116, 2.912, 7.746], [6.744, 0.899, 8.536], [8.412, 6.986, 9.753], [7.1, 5.345, 6.002], [7.702, 2.66, 7.047], [7.386, 6.855, 8.506], [3.246, 8.028, 9.412], [7.171, 6.848, 5.322], [0.832, 4.504, 9.703], [3.636, 5.106, 9.884], [3.569, 3.769, 12.512], [8.018, 3.795, 11.275], [4.788, 7.848, 9.848], [8.386, 8.86, 14.035], [6.938, 9.829, 11.24], [1.708, 10.411, 6.605], [7.702, 8.119, 7.539], [9.097, 1.572, 5.232], [2.887, 1.062, 13.824], [3.936, 10.272, 13.688], [4.488, 10.1, 8.202], [6.295, 1.896, 7.344], [0.506, 8.159, 9.845], [9.989, 2.321, 15.449], [5.653, 8.899, 6.027], [4.717, 10.113, 6.593], [10.487, 3.394, 6.534], [0.076, 3.54, 10.721], [3.733, 8.717, 14.146], [2.091, 5.428, 10.235], [4.706, 5.787, 23.768], [0.989, 5.755, 20.042], [0.492, 0.434, 15.369], [6.145, 9.29, 22.241], [10.259, 5.54, 18.215], [1.119, 7.277, 17.918], [4.493, 8.499, 15.576], [7.548, 0.559, 19.723], [10.373, 9.076, 18.311], [3.716, 2.17, 12.875], [6.302, 2.186, 20.193], [6.538, 5.896, 19.973], [2.265, 5.789, 23.717], [0.895, 2.29, 22.236], [9.957, 9.289, 23.768], [5.03, 0.54, 21.95], [4.632, 0.414, 17.097], [6.03, 9.524, 16.691], [6.345, 9.346, 20.138], [10.279, 7.54, 21.953], [8.504, 1.939, 17.05], [5.032, 7.538, 21.954], [6.412, 3.766, 17.934], [10.281, 4.04, 21.952], [7.499, 7.724, 19.533], [2.265, 2.29, 23.709], [1.431, 0.539, 13.381], [8.811, 4.038, 23.345], [6.148, 2.289, 22.246], [7.391, 3.938, 19.644], [9.957, 5.789, 23.768], [2.391, 7.252, 19.662], [9.155, 7.386, 18.258], [5.031, 4.038, 21.954], [2.306, 0.537, 21.754], [9.083, 4.149, 16.899], [0.896, 5.79, 22.242], [2.265, 9.293, 23.714], [3.558, 4.037, 23.342], [7.516, 2.292, 23.724], [7.559, 4.035, 21.761], [6.948, 2.019, 15.821], [2.353, 3.896, 19.524], [2.598, 7.982, 16.603], [7.558, 0.545, 21.761], [3.546, 5.66, 19.497], [7.558, 7.539, 21.76], [4.706, 9.288, 23.765], [3.559, 0.538, 23.339], [1.354, 2.314, 20.144], [6.145, 5.788, 22.244], [1.328, 9.655, 16.769], [3.56, 7.538, 23.343], [7.515, 9.293, 23.714], [9.73, 0.305, 17.088], [2.308, 4.041, 21.755], [1.3, 4.251, 17.828], [8.81, 7.539, 23.344], [9.959, 2.288, 23.765], [10.279, 0.539, 21.95], [7.152, 0.396, 17.771], [6.44, 7.944, 17.824], [4.706, 2.287, 23.768], [3.674, 2.81, 18.452], [4.465, 3.623, 15.796], [5.213, 2.389, 17.038], [7.516, 5.79, 23.716], [8.6, 2.23, 19.045], [9.042, 4.974, 19.541], [2.308, 7.539, 21.759], [0.896, 9.289, 22.24], [8.811, 0.539, 23.344], [2.184, 8.448, 14.527], [10.436, 10.221, 11.732], [2.953, 6.118, 16.13], [8.876, 9.499, 19.611], [8.339, 5.645, 12.557], [2.364, 4.012, 15.836], [6.524, 6.699, 12.399], [2.415, 1.621, 15.296], [8.956, 7.362, 13.948], [5.083, 5.834, 17.639], [1.167, 9.147, 19.865], [1.106, 6.486, 13.544], [7.211, 2.173, 13.374], [9.683, 9.868, 14.276], [3.012, 0.513, 19.305], [0.388, 4.93, 15.194], [4.255, 0.946, 10.131]]}, "structure_after_r2SCAN": {"cell_angstrom": [10.5, 10.5, 29.0], "elements": "Si O O O O O O O O O Si O Si O O Si Si Si O O O O Si O O O O O Si O O Si O O O Si Si O O O O O O O O Si O Si O O Si Si Si O Si Si Si Si O O Si O O Si O O O Si O O Si O O O Hf Hf Hf O O Hf Hf O O O O Hf O O O Hf O O Hf O O O Hf O O Hf Hf Hf O Hf O O O O Hf O Hf O O O Hf Hf O O O O Hf O Hf O Hf O O O O Hf O O O O O O O Hf O O O O Hf Hf O Sr O O Ho Ho O O O Sr O Sr Sr O Sr O Sr", "tags": "10111111100010110000100100100100111111000100100010111111100011001100011121121111111122221112121212122121122122222111212221212212122211211121122211111111111111111", "positions_angstrom": [[5.053, 6.176, 12.386], [1.604, 3.578, 8.642], [9.062, 1.677, 9.556], [2.322, 4.155, 13.127], [7.325, 9.039, 14.929], [8.076, 9.747, 9.924], [3.867, 3.639, 10.705], [4.452, 6.227, 10.754], [5.575, 8.82, 10.796], [5.848, 6.997, 9.005], [1.526, 3.075, 7.109], [8.261, 9.441, 5.377], [9.12, 2.662, 10.906], [1.726, 1.472, 7.043], [10.439, 5.612, 8.955], [10.045, 6.82, 9.986], [8.939, 3.014, 6.024], [4.393, 4.19, 7.051], [9.164, 0.213, 7.501], [5.529, 4.785, 5.992], [8.544, 4.008, 14.031], [5.599, 0.946, 6.206], [9.341, 0.075, 5.883], [10.198, 6.3, 11.486], [7.541, 5.536, 7.562], [2.897, 3.779, 6.445], [4.856, 4.623, 12.821], [0.413, 10.182, 5.621], [8.28, 0.438, 8.821], [3.68, 7.892, 18.103], [4.138, 5.215, 8.283], [7.196, 8.347, 6.01], [9.208, 1.664, 12.14], [7.94, 9.084, 12.354], [2.097, 10.168, 10.356], [9.659, 3.695, 15.144], [1.893, 8.971, 9.348], [4.054, 7.334, 12.935], [1.435, 9.415, 7.861], [3.192, 10.084, 5.973], [8.231, 4.339, 5.32], [6.348, 0.627, 11.49], [5.116, 2.912, 7.746], [6.744, 0.899, 8.536], [8.426, 6.961, 9.736], [7.1, 5.345, 6.002], [7.702, 2.66, 7.047], [7.386, 6.855, 8.506], [3.247, 7.982, 9.419], [7.171, 6.848, 5.322], [0.822, 4.488, 9.713], [3.624, 5.03, 9.855], [3.61, 3.619, 12.408], [7.972, 3.767, 11.139], [4.774, 7.769, 9.882], [8.5, 8.661, 13.899], [6.979, 9.711, 11.201], [1.708, 10.411, 6.605], [7.702, 8.119, 7.539], [9.097, 1.572, 5.232], [2.961, 0.897, 13.653], [4.001, 10.109, 13.462], [4.488, 10.1, 8.202], [6.295, 1.896, 7.344], [0.516, 8.121, 9.814], [10.071, 2.046, 15.212], [5.653, 8.899, 6.027], [4.717, 10.113, 6.593], [10.487, 3.394, 6.534], [0.056, 3.511, 10.711], [3.756, 8.581, 13.969], [2.1, 5.377, 10.265], [4.803, 5.366, 23.48], [1.076, 5.361, 19.744], [0.632, 0.171, 15.228], [6.241, 8.869, 21.953], [10.34, 5.196, 17.947], [1.216, 6.94, 17.634], [4.557, 8.288, 15.347], [7.644, 0.168, 19.454], [10.466, 8.728, 18.086], [3.815, 2.02, 12.732], [6.392, 1.779, 19.899], [6.603, 5.496, 19.688], [2.361, 5.368, 23.428], [0.991, 1.868, 21.948], [10.053, 8.868, 23.479], [5.127, 0.119, 21.662], [4.733, 0.081, 16.926], [6.118, 9.176, 16.516], [6.451, 8.936, 19.835], [10.376, 7.118, 21.665], [8.561, 1.596, 16.793], [5.128, 7.117, 21.666], [6.48, 3.4, 17.676], [10.377, 3.619, 21.664], [7.605, 7.308, 19.259], [2.361, 1.868, 23.421], [1.497, 0.465, 13.181], [8.907, 3.616, 23.057], [6.244, 1.868, 21.958], [7.484, 3.553, 19.377], [10.053, 5.367, 23.479], [2.484, 6.854, 19.398], [9.262, 7.036, 17.978], [5.127, 3.617, 21.665], [2.402, 0.116, 21.466], [9.127, 3.809, 16.692], [0.992, 5.369, 21.953], [2.361, 8.872, 23.426], [3.655, 3.616, 23.054], [7.612, 1.871, 23.435], [7.655, 3.613, 21.472], [6.974, 1.688, 15.595], [2.408, 3.504, 19.253], [2.689, 7.731, 16.406], [7.654, 0.123, 21.473], [3.616, 5.269, 19.179], [7.654, 7.118, 21.472], [4.802, 8.867, 23.477], [3.655, 0.116, 23.051], [1.418, 1.908, 19.833], [6.241, 5.367, 21.955], [1.49, 9.431, 16.678], [3.656, 7.116, 23.055], [7.612, 8.871, 23.426], [9.827, -0.012, 16.831], [2.405, 3.619, 21.467], [1.389, 3.903, 17.532], [8.906, 7.117, 23.056], [10.055, 1.866, 23.477], [10.376, 0.117, 21.661], [7.29, 0.012, 17.495], [6.554, 7.536, 17.547], [4.802, 1.865, 23.48], [3.752, 2.444, 18.222], [4.519, 3.37, 15.573], [5.235, 2.075, 16.805], [7.612, 5.369, 23.428], [8.692, 1.861, 18.779], [9.1, 4.663, 19.267], [2.404, 7.117, 21.471], [0.992, 8.868, 21.952], [8.907, 0.117, 23.056], [2.198, 8.393, 14.363], [10.405, 10.214, 11.633], [2.973, 5.9, 15.74], [8.986, 9.12, 19.366], [8.386, 5.523, 12.498], [2.409, 3.792, 15.576], [6.554, 6.557, 12.385], [2.542, 1.371, 15.161], [9.045, 7.154, 13.863], [5.179, 5.476, 17.362], [1.256, 8.731, 19.632], [1.167, 6.339, 13.469], [7.054, 2.16, 13.255], [9.823, 9.635, 14.086], [3.074, 0.125, 19.031], [0.401, 4.694, 15.017], [4.285, 0.866, 10.174]]}, "notes_on_the_results": {"known_limit": "Where our DFT code holds a lanthanide's 4f shell in the core, it uses pslibrary's PAW files with an added f projector. That projector was set by agreement with VASP, so a repeat in VASP isn't wholly independent. "}, "run_times": ["melt and quench of 2 cells with the learned potential PET-MAD, 64 runs (161 atoms): 2,515 to 6,656 s each on 4 vCPUs (AMD EPYC, Intel Xeon).", "r²SCAN relaxation in our DFT code, 128 runs (161 atoms): 128 to 1,848 s each on 16 vCPUs (AMD EPYC, Intel Xeon).", "HSE06 single point in our DFT code, 4 runs (161 atoms): 502 to 836 s each on 16 vCPUs (AMD EPYC, Intel Xeon)."]}